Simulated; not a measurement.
{"formula": "C5H10N2O", "space_group": "Cc", "property": "lattice thermal conductivity", "of": {"temperature_K": 300}, "method": {"name": "the phonons' Boltzmann equation with three-phonon, four-phonon and isotope scattering, and wave-like tunnelling between branches, on forces from r²SCAN+rVV10", "program": "The DFT code, phono3py 4.13 and FourPhonon 1.3, with our own scripts for the force constants", "known_error": "In our tests near 300 K, some in PBEsol, crystals that were too anharmonic for this method or had imaginary modes came out at 0.3 to 4 times the measured value."}, "notes": ["An element's sites are numbered in the order in which the structure lists them.", "Wavevectors q are in the reciprocal axes of the conventional cell.", "The remaining notes are on the crystal's structure and ground state.", "In a crystal of molecules, the gap in r²SCAN+rVV10 was typically 35 to 45% narrower than by G₀W₀ in our tests."], "caution": "Some of these results are doubtful; see the notes after them.", "values": {"conductivity_W_per_m_K": null}, "structure": {"cell": {"a": 13.059, "b": 10.871, "c": 4.5, "beta": 104.95}, "sites": [["C", "4a", 0, 0.1261, 0], ["C", "4a", 0.0085, 0.2872, 0.3022], ["C", "4a", 0.0498, 0.3767, 0.5534], ["C", "4a", 0.3113, 0.3346, 0.1589], ["C", "4a", 0.4077, 0.3084, 0.4102], ["H", "4a", 0.0258, 0.043, 0.9113], ["H", "4a", 0.0809, 0.3297, 0.7725], ["H", "4a", 0.1137, 0.433, 0.5083], ["H", "4a", 0.1347, 0.1555, 0.3798], ["H", "4a", 0.2445, 0.3601, 0.2518], ["H", "4a", 0.2466, 0.0236, 0.7505], ["H", "4a", 0.287, 0.2543, 0.0114], ["H", "4a", 0.3122, 0.117, 0.5886], ["H", "4a", 0.326, 0.4103, 0.0156], ["H", "4a", 0.486, 0.0622, 0.0752], ["O", "4a", 0.2445, 0.0678, 0.5572], ["N", "4a", 0.0629, 0.1878, 0.2474], ["N", "4a", 0.4146, 0.2076, 0.6004]], "relaxed_in": "r²SCAN+rVV10", "starting_structure": "a measured one from the Crystallography Open Database"}, "ground_state": {"method": "r²SCAN+rVV10", "program": "dft", "energy_above_hull_meV_per_atom": 93, "magnetic_order": "none"}, "notes_on_the_results": {"notes": ["The conductivity isn't settled, since the calculation gives its phonons a mean width of 63.6% of their frequencies, counting none as over 100%, which is too wide for the method, whose limit is 8%. That width may be the method's error, since the crystal has stiff bonds, with phonons up to 3376 cm⁻¹, and where such bonds swing, as in a molecular ion, this method can overstate four-phonon scattering. Without four-phonon scattering, whose calculated rates are unsure once they are so high, the mean width would be 5.4%. The fitted force constants give no imaginary phonon.", "Much of the heat would pass by tunnelling between modes, which this method overestimates in a crystal of weakly bound layers, chains or molecules. The solution itself came to 5.76 W/(m K), as a mean over directions. That and the figures below may be far off, and count as no values. In our tests, crystals that were too anharmonic mostly came out at 0.4 to 0.9 times their measured conductivities, but CuI at 4 times. The force constants were fitted to the forces in 142 randomly displaced supercells, with Born charges found by perturbation theory with r²SCAN.", "By direction, the solution came to 5.82 W/(m K) along a, 6.46 along b and 5.06 along c. The lowest isn't settled, since much of it is tunnelling between modes, which this method overestimates across weakly bound layers or chains. The middle principal value, 5.83, may be too high, since 99% of it is tunnelling between modes, which this method overestimates across weakly bound chains or molecules.", "The heat capacity is 1.68 MJ/(m³ K). In displacements as large as classical thermal motion's, the cubic forces are 13% of the harmonic ones. The strongest bonds set that figure, which says little of a loosely held atom. Over all the modes, most of which carry little heat, the phonons' widths are on average 63.6% of their frequencies, and would be 5.4% without four-phonon scattering. Four-phonon collisions make 68% of the scattering of those that carry the heat.", "Half of the heat is carried by phonons below 47 cm⁻¹, and nine tenths below 756, in a spectrum that reaches 3376 and whose widest gap runs from 1698 to 2786. Half is carried by free paths of over 0.47 nm, in modes that hold 1.3% of the heat capacity. Half is carried by phonons that are faster than 1.8 km/s, and half by those that live longer than 0.27 ps. These medians follow whichever modes still carry the heat, so more scattering can raise them.", "By frequency, in steps of 100 cm⁻¹ from zero, the shares of the heat are 60, 4, 5, 10, 0, 0, 4, 8 and 6%, with 2% above 900. By branch, counted from the lowest at each wavevector, the first 6 carry 19, 22, 14, 1, 2 and 1%, and the other 102 together 41%.", "These are the 8 modes with the largest shares of the heat on this mesh of 126 wavevectors, each with its number of equivalent wavevectors, its frequency, speed and lifetime, and their joint share: branch 2 at q = (1/3, 0, −1/7), ×2, 25 cm⁻¹, 2.0 km/s, 2.1 ps, 9.1%; branch 2 at q = (1/3, 0, 0), ×2, 16 cm⁻¹, 2.0 km/s, 1.7 ps, 6.1%; branch 1 at q = (0, 0, 1/7), ×2, 24 cm⁻¹, 2.2 km/s, 0.85 ps, 4.8%; branch 2 at q = (1/3, 1/3, −1/7), ×4, 26 cm⁻¹, 1.6 km/s, 0.96 ps, 4.5%; branch 3 at q = (0, 0, 1/7), ×2, 37 cm⁻¹, 3.0 km/s, 0.28 ps, 3.0%; branch 3 at q = (1/3, 0, 0), ×2, 39 cm⁻¹, 3.5 km/s, 0.26 ps, 2.9%; branch 1 at q = (1/3, 1/3, 1/7), ×4, 30 cm⁻¹, 1.7 km/s, 0.50 ps, 2.3%; branch 1 at q = (1/3, 0, −1/7), ×2, 20 cm⁻¹, 2.5 km/s, 0.35 ps, 2.3%. The modes nearest Γ also stand for the longer waves that the mesh misses, so their shares, and those of the lowest frequencies, depend on the mesh. The four-phonon rates are sampled at random, so the lifetime and share of a mode that is scattered mostly that way can be far off.", "It would be 7% higher without four-phonon scattering, the same with one isotope of each element, and the same by relaxation times, which treat every collision as resisting the flow. Tunnelling between modes gives 99% of it, or 5.7 W/(m K), which is left out of the shares of the heat above. In grains of 100 nm, whose walls scatter every phonon, it is 5.76 W/(m K), or 100% as much. That includes 5.7 W/(m K) of tunnelling, which was calculated again with the walls' scattering added to the modes' widths. Of the heat in those grains, tunnelling aside, half is carried below 48 cm⁻¹ and nine tenths below 756, and the lowest three branches carry 55%. Tunnelling isn't calculated again for the mean values without four-phonon scattering and with one isotope of each element, but is held at 5.7 W/(m K).", "By the fitted force constants, the lowest optical mode at Γ is 61 cm⁻¹, with 63% of its kinetic energy on C (30% on C4 and 14% on C5), 20% on N (19% on N2) and 14% on H; and the lowest mode of the waves that double the cell, at the zone-boundary point q = (1, 0, 0), is 20 cm⁻¹, with 60% of its kinetic energy on C (13% on C1 and 12% on C5) and 28% on N (15% on N1 and 14% on N2). Under 40 cm⁻¹ the fit can be off by tens of cm⁻¹, and can hide a weak instability. A mode can be low because its atoms are heavy, so these shares needn't show which atom is held most loosely.", "At 300 K its phonons are strongly damped. Heat then also shifts their frequencies, which is left out, and can change the value by a third or more. The widths and the four-phonon share may be too high, and the conductivity too low, since the crystal has stiff bonds, with phonons up to 3376 cm⁻¹, and where such bonds swing, as in a molecular ion, this method can overstate four-phonon scattering. Hydrogen's zero-point motion is large, and its effect on the force constants is left out. In our test, r²SCAN gave LiH 1.5 times its measured conductivity, and NaH 3 times a pressed pellet's.", "In its harmonic spectrum, by frozen waves, a mode at Γ or on the zone's boundary is too soft, beside the calculation's noise, to be sure of its frequency or that it's real.", "The remaining notes are on the crystal's structure and ground state.", "Its volume ends 8% smaller than in the measured structure from which it began. The calculation leaves out thermal and zero-point expansion."]}, "run_times": {"this_property": ["Drawing of randomly displaced supercells: 7 s on 4 vCPUs (AMD EPYC).", "r²SCAN+rVV10 single point, 146 runs: from 5 s (108 atoms, 4 k-points) to 63 s (180 atoms, 6 k-points) on 16 vCPUs, summing to 29 min.", "r²SCAN DFPT permittivity and Born charges with their ground state (36 atoms, 36 k-points, further k-points of its own for the field's response): 13 s on 16 vCPUs (Intel Xeon).", "phono3py and FourPhonon, phonon Boltzmann transport with three-phonon scattering and randomly sampled four-phonon processes, after a fit of force constants to given forces (36 atoms, 126 three-phonon q-points): 37 min on 32 vCPUs (AMD EPYC).", "Together these used 28 vCPU-hours."]}}